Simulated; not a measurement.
{"formula": "Ba2TiOF6", "space_group": "Cc", "property": "point defect", "of": {"defect": "O on F's site", "site": ["F", "4a", 0.2814, 0.1823, 0.3906]}, "method": {"name": "r²SCAN supercell at one k-point, searched from several starting structures in PBEsol, corrected for its size, and set against HSE06's band edges", "program": "VASP 6.6.1, with our DFT code for the band edges and the permittivity, and pydefect 0.10.1 for the correction", "known_error": "This sort of defect wasn't checked systematically, but donors' levels deeper than 0.1 eV were 0.4 eV from measured ones on average, and anion vacancies' 0.6 eV; formation energies were 0.5 eV off for Schottky and Frenkel pairs, nearly all in halides, and a like calculation of neutral oxygen vacancies was 0.8 eV off."}, "notes": ["Only the nearest neighbours are listed, so longer bonds may be left out.", "The remaining notes are on the crystal's structure and ground state.", "In a wide-gap oxide of Ti, V, Nb, Ta, Mo or W, the gap in r²SCAN is typically 0 to 15% below the measured edge of absorption, by our tests."], "caution": "Some of these results are doubtful; see the notes after them.", "structure": {"cell": {"a": 11.411, "b": 9.306, "c": 7.224, "beta": 126.73}, "sites": [["Ba", "4a", 0, 0.1203, 0], ["Ba", "4a", 0.2027, 0.3265, 0.655], ["Ti", "4a", 0.3767, 0.0063, 0.569], ["O", "4a", 0.3723, 0.0632, 0.7934], ["F", "4a", 0.0018, 0.1456, 0.3719], ["F", "4a", 0.0584, 0.4053, 0.1771], ["F", "4a", 0.1872, 0.0863, 0.8903], ["F", "4a", 0.2814, 0.1823, 0.3906], ["F", "4a", 0.3165, 0.4585, 0.0477], ["F", "4a", 0.4769, 0.1687, 0.209]], "relaxed_in": "r²SCAN", "starting_structure": "a measured one from the Crystallography Open Database"}, "values": {"stable_charges": null, "transition_levels": null, "formation_energy_with_fermi_level_at_valence_band_top_eV": null, "formation_energy_with_fermi_level_in_mid_gap_eV": null}, "ground_state": {"method": "r²SCAN", "program": "our DFT code", "energy_above_hull_meV_per_atom": 7, "magnetic_order": "none"}, "notes_on_the_results": {"notes": ["Charges from +3 to −1 were calculated, in a supercell of 80 atoms whose images lie 11.4 Å apart. There, at one mean-value k-point, away from Γ, VASP relaxed 17 defect structures with PBEsol, and then, with r²SCAN, the best at each charge that the defect held. A relaxation stops, often at its first step in the second functional, once it is predicted to gain under 4 meV more in the first or 8 meV in the second, and that gain is counted. One that runs out of steps may have up to 50 meV left. The size correction (after Kumagai and Oba) uses a static permittivity of 10.6 to 13.0 by axis. Of three sites it is on the one that is lowest at a charge of −1, by 0.04 and 1.98 eV in PBEsol. Its other charges were started only there, and on another site its levels may differ. Of the six sites that F has, only three were calculated.", "The band edges are HSE06's, by our DFT code, 5.9 eV apart. Aligned by the mean electrostatic potential, HSE06's valence-band top lies 0.86 eV below r²SCAN's, and its conduction-band bottom 0.58 eV above r²SCAN's, whose gap is 4.42 eV with the supercell's settings. Unless it is said below, a deep level stays put while those edges move, so its depth changes by that edge's shift.", "The defect's levels aren't settled, since at a charge of +3 a run didn't finish or didn't settle.", "The study goes on without counting those runs of the defect, so none of the numbers below is settled. As the Fermi level rises through the gap, the defect's charge goes from +2 to +1, then −1. (+2/+1) lies 1.60 eV above the valence-band top and 4.26 eV below the conduction-band bottom. (+1/−1) lies 2.44 eV above the valence-band top and 3.42 eV below the conduction-band bottom. It takes more than one electron at once (negative U), and there the charge 0 lies 0.30 eV higher. A missing state could only deepen the acceptor level.", "At a charge of −1, it has 1 Ti at 1.76 Å and 3 Ba at 2.73 to 2.79 Å, where F had 1 Ti at 1.96 Å and 3 Ba at 2.79 to 2.88 Å. At a charge of +1, it has 1 O at 1.46 Å, 1 Ti at 1.93 Å and 1 Ba at 2.76 Å, where F had 1 Ti at 1.96 Å and 3 Ba at 2.79 to 2.88 Å (of which 2 Ba are now 3.06 to 3.71 Å away), and lies 0.8 Å off the site. At a charge of +2, with one unpaired electron and 93% of the atoms' spin on two O, it has 1 O at 1.33 Å, 1 Ti at 2.06 Å and 1 Ba at 2.84 Å, where F had 1 Ti at 1.96 Å and 3 Ba at 2.79 to 2.88 Å (of which 2 Ba are now 3.32 to 3.83 Å away), and lies 1.0 Å off the site.", "Formation energy, not settled: 1.05 eV with the Fermi level in mid-gap (−2.50 eV at the valence-band top and −1.88 eV at the conduction-band bottom), under the conditions of growth that favour the defect most, with chemical potentials, counted from the elements at 0 K, of −1.10 eV for O and −2.98 eV for F, in equilibrium with O₂ gas at 1000 K and 1 bar, solid BaF₂ from the Materials Project, solid BaTiOF₄ from the Materials Project and solid TiO₂ from the Materials Project. Under the conditions that favour it least, it costs 1.83 eV more. Where the energy is below zero, the defect would form until it had moved the Fermi level. These energies put the crystal 7 meV per atom above its competing phases of other formulas, which is within the functional's error, so it is taken as level with them, which narrows the chemical potentials' range or fixes them.", "At a charge of 0 the defect can capture an electron from the conduction-band bottom, which frees 3.72 eV. Its luminescence isn't settled, since its levels aren't, so these numbers are only for information. The atoms then move, by 3.9 amu^½ Å in mass-weighted distance, and give 1.73 eV to phonons, so the emission peaks at 2.00 eV. Of that relaxation, 0.54 eV is the correction for the cell's size, mostly for the ions' polarisation beyond it. The motion and its forces are only those within the cell. By the forces that set off that motion, the phonons' mean energy is 58 meV, and so the Huang–Rhys factor is 30. That makes the band 0.75 eV wide at half its height in the cold, and 0.83 eV at 300 K. The two states' parabolas cross 0.58 eV up, which is the classical barrier to capture without light. Any error in HSE06's gap passes into these energies. This capture is at the level (0/−1), 2.14 eV above the valence-band top and 3.72 eV below the conduction-band bottom. That isn't among the levels above, since the state at a charge of 0 misses being stable by 0.30 eV where it comes nearest. In that state, with one unpaired electron and 83% of the atoms' spin on two O, it has 1 Ti at 1.87 Å and 3 Ba at 2.85 to 2.88 Å, where F had 1 Ti at 1.96 Å and 3 Ba at 2.79 to 2.88 Å.", "At a charge of +3 at least one starting structure didn't settle, or rearranged the whole cell, and is left out."]}, "run_times": {"this_property": ["Our DFT code, r²SCAN single point (20 atoms, 32 k-points): 17 s on 4 vCPUs (AMD EPYC).", "Our DFT code, HSE06 single point with band energies (20 atoms, 18 k-points, bands at 2 k-points): 73 s on 16 vCPUs (AMD EPYC).", "Our DFT code, r²SCAN single point with band energies (20 atoms, 60 k-points, bands at 4 k-points): 47 s on 4 vCPUs (AMD EPYC).", "Our DFT code, r²SCAN DFPT Γ-point phonons, permittivity and Born charges with their ground state (20 atoms, 32 k-points, further k-points of its own for the field's response): 53 s on 16 vCPUs (AMD EPYC).", "pydefect, finite-size charge corrections, 19 runs: 2 to 3 s each on 4 vCPUs (AMD EPYC), summing to 40 s.", "Its runs, timed or not, include those on the perfect crystal, and any on an element, but not those behind its hull of competing phases."]}}